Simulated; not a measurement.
{"formula": "CoCm2(SO4)2(TeO3)2", "space_group": "P-1", "property": "effective masses", "method": {"name": "r²SCAN+U without spin–orbit coupling or phonons, as the bare bands' conductivity masses, averaged over each edge's carriers at 300 K", "program": "The DFT code and BoltzTraP2 26.3.1"}, "notes": ["A carrier's mass is the harmonic mean over directions.", "The distance to the next band is the least at one k-point, among the states within 0.1 eV of the edge.", "A density-of-states mass is that of one band with both spins which would hold as many carriers.", "The moments are held in their order, which a real crystal may have lost at 300 K. Another order, even of nearly the same energy, can halve or double a heavy mass.", "Values are capped at 50 mₑ. A heavier mass is only rough, and the interpolation's noise can make it far too light.", "These masses can depend strongly on the U, and with the same U two codes differed by a quarter in one of our tests. Real carriers in such a crystal may hop as small polarons, which are left out.", "In reality an actinide's 5f bands are much changed by spin–orbit coupling and by correlation, which are left out, so the figures for any edge that is made of them are only a rough guide.", "Coordinates of k are in the reciprocal axes of the conventional cell.", "The remaining notes are on the crystal's structure and ground state.", "Nearly all the compounds of Cm from which the hull is built are copies of like elements' compounds, so a missing competing phase is likelier than usual.", "In our tests on oxides, the gap in r²SCAN with a U missed measured ones by 0.5 eV on average, and was about as often too wide as too narrow.", "With spin–orbit coupling a gap in r²SCAN+U is usually too narrow, so it needn't be nearer the real one than the gap without.", "r²SCAN+U can choose the wrong magnetic order, or give one to a crystal that really has none."], "caution": "Some of these results are doubtful; see the notes after them.", "values": {"electron_mass_mₑ": 26, "electron_masses_by_direction_mₑ": {"at 2° from a": 10, "at 5° from the normal to the ac plane": "over 50", "at 16° from c": "over 50"}, "electron_density_of_states_mass_mₑ": 8.9, "effective_density_of_conduction_states_at_300_K_per_cm3": 6.6e+20, "conduction_bottom_at": "Γ", "distance_to_the_next_conduction_band_of_its_spin_eV": 0.32, "distance_to_the_conduction_bottom_of_the_other_spin_eV": 0.4, "hole_mass_mₑ": 12, "hole_masses_by_direction_mₑ": {"at 2° from a": 5.4, "at 15° from [01−1]": 22, "at 11° from [1−1−1]": "over 50"}, "hole_density_of_states_mass_mₑ": 7.5, "effective_density_of_valence_states_at_300_K_per_cm3": 5.1e+20, "valence_top_at": "zone-boundary point k = (0.5, 0, 0.5)", "distance_to_the_next_valence_band_of_its_spin_eV": 0.07, "distance_to_the_valence_top_of_the_other_spin_eV": 0.09}, "structure": {"cell": {"a": 5.352, "b": 7.962, "c": 8.227, "alpha": 64.48, "beta": 72.65, "gamma": 86.31}, "sites": [["Co", "1a", 0, 0, 0], ["Cm", "2i", 0.088, 0.2505, 0.5177], ["Te", "2i", 0.4814, 0.7326, 0.1554], ["S", "2i", 0.2234, 0.7523, 0.754], ["O", "2i", 0.0792, 0.5946, 0.7646], ["O", "2i", 0.1212, 0.7793, 0.9273], ["O", "2i", 0.1826, 0.92, 0.588], ["O", "2i", 0.2536, 0.9237, 0.1625], ["O", "2i", 0.2555, 0.5666, 0.3907], ["O", "2i", 0.2798, 0.1914, 0.7575], ["O", "2i", 0.5053, 0.7226, 0.7225]], "relaxed_in": "r²SCAN+U (U = 2.3 eV on Co)", "starting_structure": "a guess, made by putting other elements into another crystal's structure, with its cell estimated from like compounds, by learned potentials and a fit to DFT's volumes"}, "ground_state": {"method": "r²SCAN+U", "program": "dft", "energy_above_hull_meV_per_atom": 0, "magnetic_order": "ferrimagnetic", "kind_of_order_is_decided_in_this_method": false}, "notes_on_the_results": {"notes": ["Electrons, whose edge lies at Γ: 10.3 mₑ at 2° from a, 74 at 5° from the normal to the ac plane and 240 at 16° from c, with a harmonic mean of 26.2. Their density-of-states mass, that of one band with both spins which would hold as many carriers as all their valleys do, is 8.87 mₑ. At the edge's own wavevector, the next band of its spin lies 0.46 eV higher. Among the states within 0.1 eV of the edge, that vertical distance falls to about 0.32 eV. The other spin's edge lies about 0.40 eV higher.", "Holes, whose edge lies at the zone-boundary point k = (0.5, 0, 0.5): 5.37 mₑ at 2° from a, 22.0 at 15° from [01−1] and 67 at 11° from [1−1−1], with a harmonic mean of 12.2. Their density-of-states mass, that of one band with both spins which would hold as many carriers as all their valleys do, is 7.46 mₑ. At the edge's own wavevector, the next band of its spin lies 0.26 eV lower. Among the states within 0.1 eV of the edge, that vertical distance falls to about 0.07 eV. The other spin's edge lies about 0.09 eV lower.", "The remaining notes are on the crystal's structure and ground state.", "The magnetic order is undecided, since the lowest states are too close to rank with confidence.", "The gap depends on the order: in r²SCAN+U and on the same k-points, another state, with opposed spins and no net moment, has a gap that is 0.10 eV wider."], "on_the_method": {"known_error": "We have no test on magnets or on bands as narrow as its electrons' and holes', whose masses depend strongly on the functional and the U, and whose real carriers often hop as small polarons."}}, "run_times": {"this_property": ["r²SCAN+U single point with band energies, 4 runs (21 atoms, 160 k-points, spin-polarised): from 3.1 min (bands at 320 k-points) to 4.1 min (bands at 101 k-points) on 16 vCPUs, summing to 14 min.", "BoltzTraP2, band interpolation and Boltzmann transport (21 atoms, 7 bands, 363 irreducible k-points): 5 s on 4 vCPUs (AMD EPYC).", "Together these used 3.7 vCPU-hours."]}}